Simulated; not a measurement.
{"formula": "Zr3Co2Ge3", "space_group": "Cmcm", "property": "Bader charges", "method": {"name": "r²SCAN, with Bader's analysis of the density", "program": "our DFT code", "known_error": "In our tests on over 100 crystals, our DFT code's and VASP's mean charges of an element differed by 0.01 e in the median, and by about 0.3 e at most, in perchlorates, where our DFT code's match a calculation with all the electrons."}, "notes": ["Sites are numbered by element in the order of the structure's list, and are given only where an element's atoms differ by 0.05 e or more.", "A Bader charge is not an oxidation state: in a salt it's usually smaller, and in an alloy it also counts how the atoms share the space.", "Our own script averages the atoms' charges, and gives any maximum of the density on a bond between two like atoms of a non-metal or metalloid to those atoms.", "Electrons between the atoms, as in an electride, count as an atom's unless the density has a maximum there.", "The remaining notes are on the crystal's structure and ground state.", "r²SCAN puts the magnetic metals Cr, Fe and Co too low in energy beside many of their compounds, so one that has been made can seem unstable, most of all where that element is among its competing phases.", "r²SCAN can give a metal moments that are too large, or that the real one lacks, and can choose the wrong order."], "caution": "The crystal's structure or ground state is in some doubt; see the notes after the results.", "values": {"mean_charges_e": {"Zr": 1.43, "Co": -0.51, "Ge": -1.09}, "charges_of_unlike_sites_e": {"Zr1": 1.39, "Zr2": 1.46, "Ge1": -1.49, "Ge2": -0.9}, "mean_basin_volumes_Å3": {"Zr": 15.2, "Co": 14.0, "Ge": 19.2}}, "structure": {"cell": {"a": 3.924, "b": 10.127, "c": 13.219}, "sites": [["Zr", "4c", 0, 0.135, 0.25], ["Zr", "8f", 0, 0.4208, 0.1137], ["Co", "8f", 0, 0.2762, 0.5839], ["Ge", "4c", 0, 0.8378, 0.25], ["Ge", "8f", 0, 0.1126, 0.0451]], "relaxed_in": "r²SCAN", "starting_structure": "a calculated one, made by putting other elements into a structure from the Materials Project or the Crystallography Open Database and relaxing it with the learned potential PET-OMat"}, "ground_state": {"method": "r²SCAN", "program": "our DFT code", "energy_above_hull_meV_per_atom": 26, "magnetic_order": "antiferromagnetic", "kind_of_order_is_decided_in_this_method": false}, "notes_on_the_results": {"notes": ["The remaining notes are on the crystal's structure and ground state.", "The magnetic order is undecided, since the lowest states are too close to rank with confidence."]}, "run_times": {"this_property": ["Our DFT code, r²SCAN single point with Bader charges (32 atoms, 192 k-points, spin-polarised): 4.7 min on 16 vCPUs (AMD EPYC)."]}}